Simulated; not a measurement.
{"formula": "Ba2GdInSe5", "space_group": "Cmc2_1", "property": "relaxed structure and ground state", "method": {"name": "HSEsol", "program": "dft", "in_general": "The crystal is relaxed with density functional theory in a plane-wave PAW code, using HSEsol, a hybrid of PBEsol with a quarter of exact exchange at short range, with spin. DFT starts from a learned potential's guess (PET-MAD or PET-OMat) where that lies near the starting structure, and from the starting structure too where the guess goes far. A few collinear magnetic orders are tried wherever a moment survives, and the relaxation keeps the starting symmetry unless such an order lowers it. All this is at 0 K, for perfectly ordered crystals, without zero-point energy, spin–orbit coupling, a Hubbard U or long-range dispersion forces. Here r²SCAN relaxes each crystal first and searches its magnetic orders. HSEsol then relaxes it again on a coarser k-mesh, and its energy is corrected to the usual mesh by the change that r²SCAN shows between the two. In HSE06, where we tested it, that leaves an error of about 2 meV per atom in an insulator, and up to 20 in a metal. Where both functionals give a crystal no moments and a gap of over 0.15 eV, and r²SCAN shows that the coarser mesh displaces its structure, that is corrected in the same way.", "caveats": ["HSEsol keeps HSE06's screening length, which HSE06's authors chose partly by its agreement with 13 solids' measured band gaps, and this crystal may have been among them."]}, "structure": {"cell": {"a": 4.255, "b": 18.739, "c": 13.233}, "sites": [["Ba", "4a", 0, 0.1166, 0], ["Ba", "4a", 0, 0.1315, 0.3671], ["Gd", "4a", 0, 0.2107, 0.6636], ["In", "4a", 0, 0.4479, 0.2439], ["Se", "4a", 0, 0.0494, 0.6306], ["Se", "4a", 0, 0.2908, 0.0215], ["Se", "4a", 0, 0.3139, 0.3137], ["Se", "4a", 0, 0.3579, 0.6809], ["Se", "4a", 0, 0.4951, 0.9155]], "relaxed_in": "HSEsol", "starting_structure": "a measured one from the Crystallography Open Database", "before_relaxation": {"space_group": "Cmc2_1", "cell": {"a": 4.269, "b": 18.79, "c": 13.269}, "sites": [["Ba", "4a", 0, 0.1166, 0], ["Ba", "4a", 0, 0.1319, 0.3678], ["Gd", "4a", 0, 0.2109, 0.664], ["In", "4a", 0, 0.4485, 0.2447], ["Se", "4a", 0, 0.0491, 0.6321], ["Se", "4a", 0, 0.2909, 0.0217], ["Se", "4a", 0, 0.3138, 0.314], ["Se", "4a", 0, 0.3581, 0.6814], ["Se", "4a", 0, 0.495, 0.9157]]}}, "values": {"volume_Å3_per_atom": 29.31, "density_g_per_cm3": 5.93, "formation_energy_eV_per_atom": -1.863, "band_gap_eV": 1.99, "least_direct_gap_eV": 1.99, "magnetic_order": "antiferromagnetic", "net_spin_moment_μB_per_formula_unit": 0.0, "largest_atomic_spin_moment_μB": 7.0}, "measured": ["Measured at 153 K: a = 4.269 Å, b = 18.790 Å and c = 13.269 Å (Yin et al., Inorganic Chemistry, 2012; COD 4329521). The relaxed volume is 0.9% smaller. In the measured cell, the relaxed fractional coordinates put every atom within 0.02 Å of its measured place."], "notes_on_the_results": {"notes": ["Relaxed Ba₂GdInSe₅: space group Cmc2_1, 18 atoms in the primitive cell, 29.31 Å³ per atom, 5.93 g/cm³", "Neighbours: Ba1 and Ba2 have 8 Se at 3.24 to 3.81 Å. Gd has 6 Se at 2.77 to 3.05 Å [GdSe₆ octahedron, uneven bonds, angles 84 to 97°]. In has 4 Se (1 at 2.51, 2 at 2.60 and 1 at 2.68 Å) [InSe₄, with angles of 95, 103, 110 and 121°]. Se1 has 2 In at 2.60 Å (110° apart), 1 Gd at 3.05 Å and 2 Ba at 3.56 and 3.81 Å. Se2 has 2 Gd at 2.84 Å (97° apart) and 3 Ba (1 at 3.28 and 2 at 3.29 Å). Se3 has 1 In at 2.68 Å, 2 Gd at 2.95 Å and 3 Ba (1 at 3.49 and 2 at 3.51 Å). Se4 has 1 Gd at 2.77 Å and 4 Ba (2 at 3.24 and 2 at 3.26 Å). Se5 has 1 In at 2.51 Å and 4 Ba (2 at 3.25 and 2 at 3.31 Å). The shortest Gd–In distance is 3.81 Å.", "Formation energy: −1.863 eV per atom, from bcc Ba (space group Im-3m), ferromagnetic hcp Gd (space group P6_3/mmc), tetragonal In (space group I4/mmm) and trigonal Se (space group P3_121).", "Magnetism: undecided, since HSEsol can't rank its best parallel and opposed orders. The results here are for the one that is antiferromagnetic, with no net moment. Spins are opposed in all of the Gd–Gd pairs at 4.25 Å. The spins form (110) layers 1.8 to 2.4 Å apart, two up and two down. The moments within atomic spheres, whose radii are about 0.4 of each atom's shortest bond and so grow with it, are Gd ±7.00 μB. r²SCAN searched the magnetic orders from seven collinear starts, and its best with opposed spins was then relaxed in HSEsol, as were parallel spins. In HSEsol it lies 0.3 meV per Gd below them, which is too little to rank them. The order that can't be ranked against this one has a net moment. In r²SCAN itself, the best order with opposed spins lies 0.9 meV per Gd below parallel spins.", "r²SCAN had relaxed the crystal to 30.62 Å³ per atom.", "Band gap (HSEsol): 1.99 eV, direct. That is in the zone of the magnetic cell, which is twice as large as the crystal's primitive cell and folds its bands. On this structure r²SCAN's gap is 1.65 eV, and direct."]}, "run_times": {"this_calculation": ["r²SCAN single point, 8 runs (spin-polarised): from 18 s (18 atoms, 10 k-points, light settings) to 50 s (18 atoms, 20 k-points) on 4 vCPUs, summing to 3.9 min.", "r²SCAN single point, 9 runs (spin-polarised): from 19 s (36 atoms, 6 k-points) to 96 s (36 atoms, 40 k-points) on 16 vCPUs, summing to 5.7 min.", "r²SCAN relaxation (18 atoms, 20 k-points, spin-polarised, 5 steps): 43 s on 16 vCPUs (AMD EPYC).", "HSEsol single point, 4 runs (36 atoms, spin-polarised): from 10 min (4 k-points) to 34 min (6 k-points) on 32 vCPUs, summing to 81 min.", "HSEsol single point, 2 runs (18 atoms, 12 k-points, spin-polarised): 5.5 to 7.4 min each on 16 vCPUs.", "PBEsol+U single point, 3 runs (spin-polarised): from 18 s (18 atoms, 10 k-points) to 28 s (36 atoms, 4 k-points) on 4 vCPUs (AMD EPYC), summing to 74 s.", "HSEsol relaxation (36 atoms, 6 k-points, spin-polarised, 7 steps): 2.1 h on 32 vCPUs (AMD EPYC).", "HSEsol relaxation (18 atoms, 12 k-points, spin-polarised, 7 steps): 20 min on 16 vCPUs (AMD EPYC).", "r²SCAN single point with band energies, 2 runs (36 atoms, 40 k-points, spin-polarised): 3.2 min (bands at 5 k-points) and 6.8 min (bands at 55 k-points) on 16 vCPUs.", "Together these used 125 vCPU-hours."]}}